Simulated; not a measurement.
{"formula": "SrRuSn4", "space_group": "I4/mcm", "property": "electric field gradients and quadrupole couplings", "method": {"name": "r²SCAN", "program": "dft", "known_error": "In our tests on 74 crystals, 83 quadrupole couplings of various elements lay typically 10% from the measured ones, and within 25% four times in five, though small ones can be far off."}, "notes": ["The gradients are for atoms at rest. Vzz is the tensor's principal value of largest size. A coupling is the size of eQVzz/h, for the isotope's tabulated quadrupole moment Q (Stone, IAEA, INDC(NDS)-0833, 2021).", "Spin–orbit coupling is left out, which can move the gradients at and beside Sn. In our tests it moved some heavy elements' by next to nothing, and Bi's in Bi₂Se₃ by over half."], "caution": "Some of these results are doubtful; see the notes after them.", "structure": {"cell": {"a": 6.771, "c": 14.008}, "sites": [["Sr", "4c", 0, 0, 0], ["Ru", "4a", 0, 0, 0.25], ["Sn", "16l", 0.1584, 0.6584, 0.1652]], "relaxed_in": "r²SCAN", "starting_structure": "a guess, made by putting other elements into another crystal's structure, and relaxing or resizing it with learned potentials"}, "values": {"sites": {"Sr": {"Vzz_1e21_V_per_m2": -6.67, "asymmetry": 0.0, "isotope": "87Sr", "quadrupole_coupling_size_MHz": 49.2, "highest_NQR_line_MHz": 8.2}, "Ru": {"Vzz_1e21_V_per_m2": 0.43, "asymmetry": 0.0, "Vzz_axis": "along c", "isotope": "101Ru", "quadrupole_coupling_size_MHz": 4.8, "highest_NQR_line_MHz": 1.44}, "Sn": {"Vzz_1e21_V_per_m2": 14.8, "asymmetry": 0.48}}}, "ground_state": {"method": "r²SCAN", "program": "dft", "energy_above_hull_meV_per_atom": 81, "magnetic_order": "none"}, "notes_on_the_results": {"notes": ["At Ru, a coarser mesh of k-points changes the gradient by 10%.", "By Löwdin's projections, Ru's d orbitals hold 7.61 electrons, and dxy + dx²−y² − (dxz + dyz)/2 − dz² is −0.27, with z along the axis of Vzz. These counts move charge from anions to cations, so they compare only between sites with like neighbours, and to about 0.03 electron. A positive imbalance makes Vzz more positive, but uneven p orbitals, which aren't counted, often outweigh it.", "At Sr and Sn, a coarser mesh of k-points may change the gradient by up to a quarter, or by 0.04 × 10²¹ V/m² where it is small."]}, "run_times": {"this_property": ["r²SCAN single point with electric field gradients (12 atoms, 600 k-points): 17 s on 16 vCPUs (Intel Xeon).", "r²SCAN single point with electric field gradients (12 atoms, 288 k-points): 20 s on 4 vCPUs (AMD EPYC).", "r²SCAN single point (12 atoms, 288 k-points): 30 s on 4 vCPUs (AMD EPYC).", "Together these used 7.9 vCPU-minutes."]}}